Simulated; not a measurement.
{"formula": "La2WMoC3", "space_group": "Cm", "property": "plasma frequency and Fermi velocity", "method": {"name": "r²SCAN", "program": "The DFT code and BoltzTraP2 26.3.1", "known_error": "In our tests on 28 metals, its plasma frequencies missed the measured ones by 13% in the median and were mostly too high, most of all in the magnets Fe and FeSn, at 1.7 and 2.6 times the measured."}, "notes": ["BoltzTraP2 interpolated the bands from 1352 irreducible k-points. The sums over the Fermi surface are at 300 K, without spin–orbit coupling. The plasma frequency is Drude's, unscreened. All electrons are taken to have one mean free path λ, which isn't calculated. Correlations that make electrons heavier are left out."], "structure": {"cell": {"a": 12.508, "b": 3.462, "c": 6.012, "beta": 117.24}, "sites": [["La", "2a", 0, 0, 0], ["La", "2a", 0.2068, 0, 0.6083], ["W", "2a", 0.4409, 0, 0.4818], ["Mo", "2a", 0.7638, 0, 0.1194], ["C", "2a", 0.3506, 0, 0.0827], ["C", "2a", 0.6021, 0, 0.799], ["C", "2a", 0.8579, 0, 0.5232]], "relaxed_in": "r²SCAN", "starting_structure": "a calculated one from the Open Quantum Materials Database"}, "values": {"plasma_frequency_eV": 2.9, "rms_fermi_velocity_1e5_m_per_s": 4.21, "resistivity_times_mean_free_path_1e-16_ohm_m2": 25.7, "lowest_plasma_frequency_eV": 2.34, "highest_plasma_frequency_eV": 3.39, "resistivity_times_mean_free_path_along_best_axis_1e-16_ohm_m2": 20.6, "resistivity_times_mean_free_path_along_worst_axis_1e-16_ohm_m2": 34.3}, "ground_state": {"method": "r²SCAN", "program": "dft", "energy_above_hull_meV_per_atom": 21, "magnetic_order": "none"}, "notes_on_the_results": {"notes": ["The plasma frequency is 3.39 eV at 20° from the normal to the bc plane, 2.88 along b and 2.34 at 20° from c, with a root mean square of 2.90. On their own k-mesh, these sums have 0.30 states per eV and atom at the Fermi level.", "The resistivity times λ is 20.6 × 10⁻¹⁶ Ω m² at 18° from the normal to the bc plane, 25.6 along b and 34.3 at 18° from c, with a harmonic mean of 25.7."]}, "run_times": {"this_property": ["r²SCAN single point with band energies, 5 runs (7 atoms, 384 k-points): from 7 s (bands at 176 k-points) to 33 s (bands at 1,352 k-points) on 16 vCPUs (AMD EPYC), summing to 87 s.", "BoltzTraP2, band interpolation and Boltzmann transport, 3 runs (7 atoms, 4 bands): from 4 s (520 irreducible k-points) to 11 s (1,352 irreducible k-points) on 4 vCPUs, summing to 20 s.", "Together these used 25 vCPU-minutes."]}}